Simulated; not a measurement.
{"formula": "ScAg", "space_group": "Pm-3m", "property": "the formation energy and the cohesive energy", "method": {"name": "the RPA on formation and cohesion, starting from the crystal as relaxed in r²SCAN", "program": "VASP 6.6.1", "as_run": ["VASP calculated the energy by the RPA, with exact exchange, on r²SCAN's orbitals, for the structure that r²SCAN relaxed, and moved no atom."], "by_quantity": ["formation energy, cohesive energy: RPA"], "in_general": "Exact exchange plus correlation in the random-phase approximation (RPA), on r²SCAN's orbitals, for the relaxed crystal, its elements and most free atoms, without vibrations. It takes metals and magnets. In our tests it missed 41 measured formation enthalpies by 0.05 eV per atom on average, and r²SCAN by 0.07. Twelve light insulators' cohesive energies were 0.1 to 0.4 eV per atom below the measurements in Goldzak et al. (2022). VASP gives the exchange and correlation energies. In a second check, our DFT code repeats them for the crystal and most elements, but no free atom. Our own scripts combine and extrapolate runs with several cutoffs, k-meshes, boxes and frozen cores.", "caveats": ["The error is judged from the changes with the k-mesh and from tests against a second program. The cohesive energy's error also has an allowance for the free atoms, which is largest, and partly a guess, for an open d shell. Both errors leave out the RPA's own error.", "The RPA's orbitals, r²SCAN's and not PBEsol's, were chosen here partly because they matched measured energies and volumes slightly better, in tests that may have included this crystal."]}, "notes": ["VASP calculated the energy by the RPA, with exact exchange, on r²SCAN's orbitals, for the structure that r²SCAN relaxed, and moved no atom.", "The error is judged from the changes with the k-mesh and from tests against a second program. The cohesive energy's error also has an allowance for the free atoms, which is largest, and partly a guess, for an open d shell. Both errors leave out the RPA's own error. Between two forms of one formula the elements cancel, which usually leaves an error of 0.01 to 0.025 eV per atom. The calculations went as far as 216 k-points for ScAg."], "structure": {"cell": {"a": 3.415}, "sites": [["Sc", "1a", 0, 0, 0], ["Ag", "1b", 0.5, 0.5, 0.5]], "relaxed_in": "r²SCAN", "starting_structure": "a measured one from the Crystallography Open Database"}, "values": {"formation_energy_by_the_RPA_in_eV_per_atom": -0.24, "cohesive_energy_by_the_RPA_in_eV_per_atom": 3.58}, "notes_on_the_results": {"notes": ["Formation energy by the RPA: −0.24 ± 0.03 eV per atom, from hcp Sc (space group P6_3/mmc) and fcc Ag (space group Fm-3m), whose energies were found beforehand. Solid Sc and Ag are as r²SCAN+rVV10 relaxed them.", "r²SCAN itself gives a formation energy of −0.266 eV per atom. From the RPA's forms of the elements, without the false moments that it gives metallic Sc, it would give about −0.29.", "Cohesive energy by the RPA: 3.58 ± 0.15 eV per atom, from free atoms, without zero-point motion. For comparison, it gives 3.9 ± 0.3 for hcp Sc and 2.74 for fcc Ag, in eV per atom.", "r²SCAN itself gives a cohesive energy of 3.71 eV per atom."], "on_the_method": {"uncertainty_of_the_calculation": {"formation energy": "0.03 eV per atom", "cohesive energy": "0.15 eV per atom"}}}, "run_times": {"this_calculation": ["Choice of k-meshes: 1 s on 4 vCPUs (Intel Xeon).", "VASP, r²SCAN ground state (2 atoms, 18×18×18 k-mesh): 50 s on 16 vCPUs (AMD EPYC).", "VASP, RPA@r²SCAN total energy with its ground state (2 atoms, 4×4×4 k-mesh, 460 eV cutoff, all bands, 307 eV response cutoff): 9.1 min on 16 vCPUs (Intel Xeon).", "VASP, RPA@r²SCAN total energy at reduced cutoffs with its ground state, 3 runs (2 atoms, 380 eV cutoff, bands to 190 eV, 130 eV response cutoff): from 66 s (5×5×5 k-mesh) to 3.0 min (6×6×6 k-mesh) on 16 vCPUs (Intel Xeon), summing to 5.5 min.", "Together these used 4.1 vCPU-hours."]}}